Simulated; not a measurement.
{"formula": "Rh3Cu5", "space_group": "Cmmm", "property": "orbital make-up of the electronic states", "method": {"name": "r²SCAN, with Löwdin's projections of the states", "program": "our DFT code", "known_error": "In our tests on 61 crystals, our DFT code and VASP agreed within 0.05 eV on a centre and 1 point on a share nine times in ten, but another choice of orbitals often changes a share by 10 to 60% of itself, and typically moves a centre by 0.1 eV, or by 0.3 for an early metal's d and 0.7 for a metal's p."}, "notes": ["Our DFT code projects the states on free atoms' orbitals, made orthogonal by Löwdin's method, and our own script averages over energy, so counts and shares are approximate.", "A shell's centre is the mean energy of the middle 80% of its filled states, over all its element's atoms, and its marks are the means around their 10% and 90% points. Its count includes its share of the bonds, so a formally empty shell has one too.", "Energies are from the Fermi level, and states are counted down to −12 eV. A shell may have gaps between its marks, so its centre is a mean and needn't be a level. Weight in a distant band can pull a mark far out, and the centre too.", "Densities of states are of both spins, and are converged to about 5%, except beside narrow peaks and in dips. Those at the Fermi level are averaged over about 0.1 eV, so beside a steep edge they take in its tail.", "The rest of the states lies in shells that aren't named, such as most elements' outer s, or in no orbital, as between the atoms. Most metals' empty p shells aren't projected on, so their neighbours' counts and shares take in part of that weight.", "The remaining notes are on the crystal's structure and ground state.", "r²SCAN can give a metal moments that are too large, or that the real one lacks, and can choose the wrong order."], "caution": "The crystal's structure or ground state is in some doubt; see the notes after the results.", "structure": {"cell": {"a": 7.322, "b": 7.418, "c": 3.69}, "sites": [["Rh", "2a", 0, 0, 0], ["Rh", "4j", 0, 0.25, 0.5], ["Cu", "2b", 0.5, 0, 0], ["Cu", "4e", 0.25, 0.25, 0], ["Cu", "4h", 0.2565, 0, 0.5]], "relaxed_in": "r²SCAN", "starting_structure": "a calculated one from the Alexandria database"}, "values": {"filled_shells": {"Rh 4d": {"electrons_per_atom": 8.4, "centre_eV": -2.58, "lower_mark_eV": -5.0, "upper_mark_eV": -0.5}, "Cu 3d": {"electrons_per_atom": 9.7, "centre_eV": -2.75, "lower_mark_eV": -4.3, "upper_mark_eV": -1.2}}, "states_at_the_fermi_level_per_eV_per_atom": 0.84, "mean_states_per_eV_per_atom_in_ranges_from_the_fermi_level": {"−1.5 to 0 eV": 1.4, "−0.3 to 0 eV": 0.93, "0 to 0.3 eV": 0.91, "0 to 1.5 eV": 0.47}, "shares_at_the_fermi_level_percent": {"Rh 4d": 63, "Cu 3d": 22, "the rest": 15}, "states_at_the_fermi_level_per_eV_per_atom_of_its_element": {"Rh 4d": 1.41, "Cu 3d": 0.3}}, "ground_state": {"method": "r²SCAN", "program": "our DFT code", "energy_above_hull_meV_per_atom": 81, "magnetic_order": "ferromagnetic"}, "repeats": [{"of": "the analysis of the shells", "report": ["Our own script projected VASP's r²SCAN states of our DFT code's structure on free atoms' orbitals, made orthogonal by Löwdin's method, so counts and shares are approximate.", "Filled states per atom, of the shells that this analysis covers, with their centre, and in brackets their mean energies around the 10% and the 90% mark: Rh 4d, 8.4 electrons at −2.58 eV (−5.01 to −0.48); Cu 3d, 9.7 electrons at −2.75 eV (−4.33 to −1.24).", "Energies are from the Fermi level, and states are counted down to −12 eV. A shell may have gaps between its marks, and a little weight in a distant band can pull either one far out."]}, {"of": "the analysis of the Fermi level", "report": ["Our own script projected VASP's r²SCAN states of our DFT code's structure on free atoms' orbitals, made orthogonal by Löwdin's method, so counts and shares are approximate.", "States at the Fermi level, per eV and per atom of each element: Rh 4d 1.389 and Cu 3d 0.295. So the states there are 63% Rh 4d, 22% Cu 3d and 15% in other orbitals.", "All the states, of both spins, per eV and atom: 0.828 at the Fermi level. Below it they average 0.922 over 0.3 eV and 1.393 over 1.5 eV, and above it 0.905 and 0.465.", "Within 1.5 eV of the Fermi level, and averaged over about 0.1 eV, that density is highest (1.81) at −0.95 eV. It is lowest (0.19) at the upper end of that range."]}], "notes_on_the_results": {"notes": ["Within 1.5 eV of the Fermi level the density of states, per eV and atom and averaged over about 0.1 eV, is highest (1.80) at −0.95 eV. Within 1.5 eV of the Fermi level it is lowest (0.19) at the upper end of that range.", "The remaining notes are on the crystal's structure and ground state.", "Another structure of this formula, one from Alexandria in space group R-3m, lies 29 meV per atom below the crystal.", "The ground state leaves out spin–orbit coupling, which is strong on Rh, and can change or remove the moments, and with them the order and any gap."]}, "run_times": {"this_property": ["Our DFT code, r²SCAN single point with density of states (8 atoms, 490 k-points, 3,042-point k-mesh for the density of states, spin-polarised): 77 s on 16 vCPUs (Intel Xeon)."]}}